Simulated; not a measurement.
{"formula": "SrZn2Sb2", "space_group": "Amm2", "property": "plasma frequency and Fermi velocity", "method": {"name": "r²SCAN+rVV10", "program": "The DFT code and BoltzTraP2 26.3.1", "known_error": "In our tests on 28 metals, its plasma frequencies missed the measured ones by 13% in the median and were mostly too high, most of all in the magnets Fe and FeSn, at 1.7 and 2.6 times the measured."}, "notes": ["BoltzTraP2 interpolated the bands from 4684 irreducible k-points. The sums over the Fermi surface are at 300 K, without spin–orbit coupling. The plasma frequency is Drude's, unscreened. All electrons are taken to have one mean free path λ, which isn't calculated. Correlations that make electrons heavier are left out."], "caution": "Some of these results are doubtful; see the notes after them.", "structure": {"cell": {"a": 4.409, "b": 4.372, "c": 14.129}, "sites": [["Sr", "2a", 0, 0, 0], ["Zn", "2a", 0, 0, 0.2905], ["Zn", "2b", 0.5, 0, 0.7862], ["Sb", "2a", 0, 0, 0.68], ["Sb", "2b", 0.5, 0, 0.4116]], "relaxed_in": "r²SCAN+rVV10", "starting_structure": "a calculated one from the Alexandria database"}, "values": {"plasma_frequency_eV": 0.99, "rms_fermi_velocity_1e5_m_per_s": 3.44, "resistivity_times_mean_free_path_1e-16_ohm_m2": 204, "lowest_plasma_frequency_eV": 0.4, "highest_plasma_frequency_eV": 1.27, "resistivity_times_mean_free_path_along_best_axis_1e-16_ohm_m2": 121, "resistivity_times_mean_free_path_along_worst_axis_1e-16_ohm_m2": 580}, "ground_state": {"method": "r²SCAN+rVV10", "program": "dft", "energy_above_hull_meV_per_atom": 65, "magnetic_order": "none"}, "notes_on_the_results": {"notes": ["The plasma frequency is 1.27 eV along a, 1.10 along b and 0.40 along c, with a root mean square of 0.99. On their own k-mesh, these sums have 0.087 states per eV and atom at the Fermi level.", "The resistivity times λ is 121 × 10⁻¹⁶ Ω m² along a, 214 along b and 580 along c, with a harmonic mean of 204.", "In this method it has few carriers, whose number rests on a slight overlap of the bands, so these figures are only rough.", "The remaining notes are on the crystal's structure and ground state.", "The crystal lies 65 meV per atom above another structure of this formula, a measured one (COD 7221361) in space group P-3m1.", "The ground state's bands, in r²SCAN+rVV10, touch or overlap only slightly, and that functional can close a real gap."]}, "run_times": {"this_property": ["r²SCAN+rVV10 single point with band energies (5 atoms, 336 k-points, bands at 116 k-points): 24 s on 4 vCPUs (Intel Xeon).", "r²SCAN+rVV10 single point with band energies, 9 runs (5 atoms, 336 k-points): from 6 s (bands at 320 k-points) to 33 s (bands at 2,342 k-points) on 16 vCPUs, summing to 2.3 min.", "BoltzTraP2, band interpolation and Boltzmann transport, 4 runs (5 atoms, 4 bands): from 2 s (116 irreducible k-points) to 11 s (1,717 irreducible k-points) on 4 vCPUs (Intel Xeon), summing to 18 s.", "BoltzTraP2, band interpolation and Boltzmann transport (5 atoms, 4 bands, 4,684 irreducible k-points): 62 s on 32 vCPUs (Intel Xeon).", "Together these used 73 vCPU-minutes."]}}